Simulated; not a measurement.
{"formula": "Pt2CuAg", "space_group": "R-3m", "property": "electric field gradients and quadrupole couplings", "method": {"name": "r²SCAN", "program": "our DFT code", "known_error": "In our tests on 74 crystals, 83 quadrupole couplings of various elements lay typically 10% from the measured ones, and within 25% four times in five, though small ones can be far off."}, "notes": ["The gradients are for atoms at rest. Vzz is the tensor's principal value of largest size. A coupling is the size of eQVzz/h, for the isotope's tabulated quadrupole moment Q (Stone, IAEA, INDC(NDS)-0833, 2021). The gradients are calculated with harder PAW data than usual, which can change the gradients at elements other than Pt by about a tenth.", "Spin–orbit coupling is left out, which can move the gradients at and beside Pt. In our tests it moved some heavy elements' by next to nothing, and Bi's in Bi₂Se₃ by over half.", "The gradient at Pt is what is left of large parts that cancel. In our repeats of gradients over 0.3 × 10²¹ V/m² that passed our other checks, our DFT code's and VASP's sizes differed by over a quarter at 3 of 36 sites of Pd and 12 of 55 of Pt."], "caution": "Some of these results are doubtful; see the notes after them.", "structure": {"cell": {"a": 2.76, "c": 26.96}, "sites": [["Pt", "6c", 0, 0, 0.256], ["Cu", "3a", 0, 0, 0], ["Ag", "3b", 0, 0, 0.5]], "relaxed_in": "r²SCAN", "starting_structure": "a calculated one from the Alexandria database"}, "values": {"sites": {"Cu": {"Vzz_1e21_V_per_m2": -2.74, "asymmetry": 0.0, "isotope": "63Cu", "quadrupole_coupling_size_MHz": 14.6, "highest_NQR_line_MHz": 7.29}, "Ag": {"Vzz_1e21_V_per_m2": -4.45, "asymmetry": 0.0}}}, "ground_state": {"method": "r²SCAN", "program": "our DFT code", "energy_above_hull_meV_per_atom": 2, "magnetic_order": "none"}, "notes_on_the_results": {"notes": ["By Löwdin's projections, Pt's d orbitals hold 9.09 electrons, and dxy + dx²−y² − (dxz + dyz)/2 − dz² is −0.26, with z along the axis of Vzz. These counts move charge from anions to cations, so they compare only between sites with like neighbours, and to about 0.03 electron. A positive imbalance makes Vzz more positive, but uneven p orbitals, which aren't counted, often outweigh it.", "At Cu and Ag, a coarser mesh of k-points may change the gradient by up to a quarter, or by 0.04 × 10²¹ V/m² where it is small."]}, "run_times": {"this_property": ["Our DFT code, r²SCAN single point with electric field gradients (4 atoms, 16,000 k-points, 800 eV cutoff): 46 s on 16 vCPUs (AMD EPYC).", "Our DFT code, r²SCAN single point with electric field gradients (4 atoms, 6,912 k-points, 800 eV cutoff): 67 s on 4 vCPUs (AMD EPYC).", "Our DFT code, r²SCAN single point (4 atoms, 3,456 k-points): 25 s on 4 vCPUs (AMD EPYC).", "Together these used 18 vCPU-minutes."]}}